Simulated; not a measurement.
{"formula": "BaTaV2O8", "space_group": "P1", "property": "piezoelectric response", "method": {"name": "r²SCAN+U (U = 1 eV on V), from the Berry phases and stresses of strained cells, the Born charges and the vibrations at Γ, at 0 K, with those charges from Berry phases, and with the electronic permittivity in HSE06, in its magnetic order", "program": "dft", "known_error": "In our tests of r²SCAN on three crystals like wurtzite, d₃₃ was 2 to 20% from the measured one, and a soft crystal's coefficients, or those whose electrons' and atoms' parts largely cancel, can be much further off; none of those tests was on a magnet."}, "notes": ["Perturbation theory here doesn't take r²SCAN with spin, so the electronic permittivity, on which k² and g rest in part, is HSE06's. In our tests HSE06's electronic permittivity was 5% below the measured one in MnO, and 7 to 25% below PBEsol+U's in four oxides.", "The coefficients are the independent ones of one domain, in Voigt's notation, with x along a and y in the plane of a and b. e is for a held strain, and d for a free crystal. Both change sign in the inverted crystal.", "The values leave out spin–orbit coupling.", "The remaining notes are on the crystal's structure and ground state.", "r²SCAN+U can choose the wrong magnetic order, or give one to a crystal that really has none.", "A U can give moments to a compound with one d electron that really has none, as it does the metal SrVO₃, and VO₂, whose ions really pair.", "With a U, an order of the d orbitals can distort a crystal far more than it really does."], "caution": "Some of these results are doubtful; see the notes after them.", "values": {"largest_longitudinal_e_C_per_m2": 2.59, "largest_longitudinal_d_pC_per_N": null, "largest_shear_d_pC_per_N": null, "size_of_hydrostatic_d_pC_per_N": 4.2, "largest_longitudinal_g_mV_m_per_N": 153, "largest_thickness_coupling_k2_percent": 14.6, "largest_shear_thickness_coupling_k2_percent": null, "largest_clamped_film_e31f_C_per_m2": 4.27, "largest_harvesting_figure_GPa": null, "e_C_per_m2": {"e11": 1.12, "e12": -0.77, "e13": 0.12, "e14": 0.12, "e15": 1.44, "e16": -1.47, "e21": -0.57, "e22": 0.8, "e23": 0.16, "e24": -0.19, "e25": -0.79, "e26": 0.81, "e31": -0.04, "e32": -0.09, "e33": -0.25, "e34": -0.06, "e35": -0.04, "e36": 0.04}, "d_pC_per_N": null}, "structure": {"cell": {"a": 5.544, "b": 5.61, "c": 7.212, "alpha": 89.59, "beta": 89.69, "gamma": 60.72}, "sites": [["Ba", "1a", 0, 0, 0], ["Ta", "1a", 0.9936, 0.9808, 0.4941], ["V", "1a", 0.3281, 0.3193, 0.2486], ["V", "1a", 0.6627, 0.6399, 0.7483], ["O", "1a", 0.1577, 0.1375, 0.3424], ["O", "1a", 0.1598, 0.6586, 0.3387], ["O", "1a", 0.3214, 0.8174, 0.6763], ["O", "1a", 0.3298, 0.278, 0.0215], ["O", "1a", 0.6605, 0.6214, 0.9756], ["O", "1a", 0.6774, 0.123, 0.3401], ["O", "1a", 0.8305, 0.303, 0.6701], ["O", "1a", 0.8384, 0.8119, 0.6832]], "relaxed_in": "r²SCAN+U (U = 1 eV on V)", "starting_structure": "a calculated one from the Alexandria database"}, "ground_state": {"method": "r²SCAN+U", "program": "dft", "energy_above_hull_meV_per_atom": 70, "magnetic_order": "antiferromagnetic", "kind_of_order_is_decided_in_this_method": false}, "notes_on_the_results": {"notes": ["Those differ slightly, which adds to the error of any difference between the runs, and can by itself fail a check.", "Elastic constants, with the atoms free and no field: C₁₁ = 115, C₁₂ = 72.5, C₁₃ = 27.5, C₂₂ = 131, C₂₃ = 33.4, C₃₃ = 92.4, C₄₄ = 33.6, C₅₅ = 20.2 and C₆₆ = 21.0 GPa, among others.", "The longitudinal e is largest in size along (x, y, z) = (0.87, −0.39, 0.31), at +2.59 C/m². Of that, +0.23 comes from the electrons with the atoms held, and +2.36 from the atoms' shifts.", "A plate's most nearly longitudinal thickness vibration has a coupling k² of up to 14.6%, with the plate's normal along (x, y, z) = (0.82, −0.27, 0.51). Along it, the static permittivity with the cell held is 38.7, and the stiffness against stretching is 93 GPa. A shear thickness vibration's k² is too unsure to count as a result, since a small error in the forces would change it by more than a quarter.", "In a film that its substrate holds in the plane, the transverse coefficient e₃₁,f, which is the charge on its faces for a stretch in the plane, is up to 4.27 C/m² in size, with the film's normal along (x, y, z) = (0.77, −0.61, 0.20). With that normal, e₃₁,f is −4.27 C/m² for a stretch along (x, y, z) = (0.62, 0.64, −0.44), against −0.29 for one across that. Of the −4.27, −0.32 comes from the electrons with the atoms held, and −3.95 from the atoms' shifts. Its square over the permittivity is too unsure to count as a result, since a small error in the forces would change that by more than a quarter.", "The strain coefficients d are too unsure to count one by one, since together they would change by more than a quarter with C₁₁, C₂₂, … C₆₆ each 1 GPa stiffer and the vibrations stiffer by their likely error. Most of that change comes from the vibrations, the lowest of which is at 29 cm⁻¹. So stiffened, the largest longitudinal d would be 61.3 pC/N and the largest shear coefficient would be 102 pC/N. A plate's largest voltage coefficient g is less sensitive, and is 153 mV m/N in size, with the field along (x, y, z) = (−0.21, −0.87, 0.44). The hydrostatic coefficient, which is the polarisation that an equal pressure on all sides gives, is less sensitive, and is 4.2 pC/N in size.", "Those oversensitive figures came out as follows: the shear k² 47.3%, e₃₁,f²/ε 35.8 GPa, the largest longitudinal d 99.2 pC/N and the largest shear coefficient 163.8 pC/N.", "For comparison, the crystal was relaxed again and calculated wholly in PBEsol, with a U of 2.4 eV on V. Its volume there is 1.2% smaller, and its space group is Cm. Its gap on the k-mesh is then 0.53 eV. That gives a largest longitudinal e of 3.44 C/m² and d of 143 pC/N, though a small error in the forces would change that d by more than a quarter. That relaxation, and any run in PBEsol with phonons or Berry phases, count in this record's times, but not in its values.", "The remaining notes are on the crystal's structure and ground state.", "The crystal's relaxation began in space group P-3m1 with 12 atoms in the primitive cell, and didn't keep that symmetry.", "Against the structure on which the magnetic orders were first compared, the lowest one's relaxation strains the crystal by up to 1.3% and shifts atoms by up to 0.20 Å."]}, "run_times": {"this_property": ["r²SCAN+U finite-difference Γ-point phonons with their ground state (24 atoms, 72 k-points, spin-polarised): 63 min on 16 vCPUs (Intel Xeon).", "r²SCAN+U single point with Berry-phase polarisation, 86 runs (24 atoms, spin-polarised): from 66 s to 3.9 min (both of those: 140 k-points) on 16 vCPUs (Intel Xeon), summing to 3.0 h.", "HSE06 single point (24 atoms, 24 k-points, spin-polarised): 22 min on 16 vCPUs (Intel Xeon).", "HSE06 DFPT permittivity and Born charges with their ground state (24 atoms, 24 k-points, further k-points of its own for the field's response, spin-polarised): 14 min on 32 vCPUs (Intel Xeon).", "r²SCAN+U finite-difference Γ-point phonons with their ground state (24 atoms, 240 k-points, spin-polarised): 12 h on 16 vCPUs (Intel Xeon).", "PBEsol+U single point, 4 runs (24 atoms, spin-polarised): from 27 s (18 k-points, light settings) to 48 s (24 k-points) on 4 vCPUs (Intel Xeon), summing to 2.4 min.", "PBEsol+U single point (24 atoms, 128 k-points, spin-polarised): 49 s on 16 vCPUs (Intel Xeon).", "PBEsol+U search for the lowest filling of the orbitals, 2 runs (24 atoms, 8 k-points, spin-polarised, light settings): 22 to 39 s each on 4 vCPUs (Intel Xeon).", "PBEsol+U relaxation, 2 runs (24 atoms, spin-polarised): 20 s (96 k-points, 2 steps) and 47 s (48 k-points, 15 steps) on 16 vCPUs (AMD EPYC).", "PBEsol+U single point with band energies, 3 runs (24 atoms, 96 k-points, spin-polarised): from 54 s (bands at 15 k-points) to 2.4 min (bands at 45 k-points) on 16 vCPUs, summing to 5.2 min.", "PBEsol+U DFPT Γ-point phonons, permittivity and Born charges with their ground state (24 atoms, 96 k-points, further k-points of its own for the field's response, spin-polarised): 30 min on 16 vCPUs (Intel Xeon).", "PBEsol+U DFPT Γ-point phonons with their ground state (24 atoms, 378 k-points, spin-polarised): 60 min on 32 vCPUs (Intel Xeon).", "PBEsol+U single point with Berry-phase polarisation, 13 runs (24 atoms, 280 k-points, spin-polarised): 92 s to 2.5 min each on 16 vCPUs (Intel Xeon), summing to 26 min.", "Together these used 311 vCPU-hours."]}}